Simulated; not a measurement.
{"formula": "BaNiCu", "space_group": "P2_1/m", "property": "orbital make-up of the electronic states", "method": {"name": "r²SCAN+rVV10, with Löwdin's projections of the states", "program": "our DFT code", "known_error": "In our tests on 61 crystals, our DFT code and VASP agreed within 0.05 eV on a centre and 1 point on a share nine times in ten, but another choice of orbitals often changes a share by 10 to 60% of itself, and typically moves a centre by 0.1 eV, or by 0.3 for an early metal's d and 0.7 for a metal's p."}, "notes": ["Our DFT code projects the states on free atoms' orbitals, made orthogonal by Löwdin's method, and our own script averages over energy, so counts and shares are approximate."], "caution": "Some of these results are doubtful; see the notes after them.", "structure": {"cell": {"a": 4.625, "b": 4.089, "c": 8.96, "beta": 93.55}, "sites": [["Ba", "2e", 0.2311, 0.25, 0.2774], ["Ni", "2e", 0.8742, 0.25, 0.9966], ["Cu", "2e", 0.3706, 0.25, 0.9434]], "relaxed_in": "r²SCAN+rVV10", "starting_structure": "a calculated one from the Alexandria database"}, "values": {"filled_shells": null, "shares_at_the_fermi_level_percent": null}, "ground_state": {"method": "r²SCAN+rVV10", "program": "our DFT code", "energy_above_hull_meV_per_atom": 70, "magnetic_order": "antiferromagnetic"}, "notes_on_the_results": {"notes": ["A run for this analysis departs from the ground state's: a moment differs by 0.56 μB. So one of the two isn't converged, or they are in different states. For that reason its figures, which follow, don't count as the crystal's values. Filled states per atom, of the shells that this analysis covers, with their centre, and in brackets their mean energies around the 10% and the 90% mark: Ba 5p, 6.0 electrons at −14.21 eV (−14.43 to −14.04); Ni 3d, 9.0 electrons at −1.70 eV (−3.47 to −0.60); Cu 3d, 9.8 electrons at −2.92 eV (−3.94 to −1.55). Energies are from the Fermi level, and states are counted down to −12 eV, or −17 for Ba 5p. A shell may have gaps between its marks, and a little weight in a distant band can pull either one far out.", "A run for this analysis departs from the ground state's: a moment differs by 0.56 μB. So one of the two isn't converged, or they are in different states. For that reason its figures, which follow, don't count as the crystal's values. States at the Fermi level, per eV and per atom of each element: Ba 5d 0.615, Ni 3d 0.707 and Cu 3d 0.141. So the states there are 32% Ba 5d, 36% Ni 3d, 7% Cu 3d and 25% in other orbitals. The d shell of Ba is wide enough to take in part of its neighbours' states, so its share can be too high. All the states, of both spins, per eV and atom: 0.647 at the Fermi level. Below it they average 0.872 over 0.3 eV and 1.375 over 1.5 eV, and above it 0.614 and 0.770. Within 1.5 eV of the Fermi level, and averaged over about 0.1 eV, that density is highest (2.23) at −1.30 eV, and stays above half of that from −2.33 to −0.68 eV, which reaches beyond those 1.5 eV. It is lowest (0.59) at +0.10 eV.", "The remaining notes are on the crystal's structure and ground state.", "DFT often gives a metal weak moments that the real one lacks, so this one's may not be real."]}, "run_times": {"this_property": ["Our DFT code, r²SCAN+rVV10 single point with density of states, 4 runs (12 atoms, 896-point k-mesh for the density of states, spin-polarised): from 6.4 min (216 k-points) to 32 min (468 k-points) on 16 vCPUs (AMD EPYC), summing to 75 min.", "Of these, the runs added for the analysis of the shells (methods run: r²SCAN+rVV10) used 10 vCPU-hours.", "Of these, the runs added for the analysis of the Fermi level (methods run: r²SCAN+rVV10) used 9.9 vCPU-hours.", "A calculation may also rest on runs that weren't added for it."]}}